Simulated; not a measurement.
{"formula": "Sc12MgCo5", "space_group": "Immm", "property": "orbital make-up of the electronic states", "method": {"name": "r²SCAN, with Löwdin's projections of the states", "program": "our DFT code", "known_error": "In our tests on 61 crystals, our DFT code and VASP agreed within 0.05 eV on a centre and 1 point on a share nine times in ten, but another choice of orbitals often changes a share by 10 to 60% of itself, and typically moves a centre by 0.1 eV, or by 0.3 for an early metal's d and 0.7 for a metal's p."}, "notes": ["Our DFT code projects the states on free atoms' orbitals, made orthogonal by Löwdin's method, and our own script averages over energy, so counts and shares are approximate.", "A shell's centre is the mean energy of the middle 80% of its filled states, over all its element's atoms, and its marks are the means around their 10% and 90% points. Its count includes its share of the bonds, so a formally empty shell has one too.", "Energies are from the Fermi level, and states are counted down to −12 eV, or −17 for Sc 3d. A shell may have gaps between its marks, so its centre is a mean and needn't be a level. Weight in a distant band can pull a mark far out, and the centre too.", "Densities of states are of both spins, and are converged to about 5%, except beside narrow peaks and in dips. Those at the Fermi level are averaged over about 0.1 eV, so beside a steep edge they take in its tail.", "The rest of the states lies in shells that aren't named, such as most elements' outer s, or in no orbital, as between the atoms. Most metals' empty p shells aren't projected on, so their neighbours' counts and shares take in part of that weight.", "The d shell of Sc is wide enough to take in part of the neighbours' states, so its weight in the filled states and at the Fermi level can be too high.", "The remaining notes are on the crystal's structure and ground state.", "r²SCAN puts the magnetic metals Cr, Fe and Co too low in energy beside many of their compounds, so one that has been made can seem unstable, most of all where that element is among its competing phases.", "r²SCAN can give a metal moments that are too large, or that the real one lacks, and can choose the wrong order."], "caution": "The crystal's structure or ground state is in some doubt; see the notes after the results.", "values": {"filled_shells": {"Sc 3d": {"electrons_per_atom": 1.9, "centre_eV": -1.36, "lower_mark_eV": -2.9, "upper_mark_eV": -0.2}, "Co 3d": {"electrons_per_atom": 8.0, "centre_eV": -1.91, "lower_mark_eV": -3.0, "upper_mark_eV": -0.8}}, "states_at_the_fermi_level_per_eV_per_atom": 0.82, "mean_states_per_eV_per_atom_in_ranges_from_the_fermi_level": {"−1.5 to 0 eV": 1.12, "−0.3 to 0 eV": 0.97, "0 to 0.3 eV": 0.92, "0 to 1.5 eV": 1.2}, "shares_at_the_fermi_level_percent": {"Sc 3d": 63, "Co 3d": 15, "the rest": 22}, "states_at_the_fermi_level_per_eV_per_atom_of_its_element": {"Sc 3d": 0.78, "Co 3d": 0.43}}, "structure": {"cell": {"a": 8.739, "b": 8.708, "c": 9.345}, "sites": [["Sc", "8l", 0, 0.3035, 0.188], ["Sc", "8m", 0.1973, 0, 0.2822], ["Sc", "8n", 0.3168, 0.2198, 0], ["Mg", "2a", 0, 0, 0], ["Co", "2c", 0.5, 0.5, 0], ["Co", "4f", 0.1299, 0.5, 0], ["Co", "4j", 0.5, 0, 0.1162]], "relaxed_in": "r²SCAN", "starting_structure": "a calculated one from the Alexandria database"}, "ground_state": {"method": "r²SCAN", "program": "our DFT code", "energy_above_hull_meV_per_atom": 48, "magnetic_order": "antiferromagnetic", "kind_of_order_is_decided_in_this_method": false}, "notes_on_the_results": {"notes": ["Within 1.5 eV of the Fermi level the density of states, per eV and atom and averaged over about 0.1 eV, is highest (1.90) at the lower end of that range. Within 1.5 eV of the Fermi level it is lowest (0.76) at +0.40 eV.", "The remaining notes are on the crystal's structure and ground state.", "The magnetic order is undecided, since the lowest states are too close to rank with confidence."]}, "run_times": {"this_property": ["Our DFT code, r²SCAN single point with density of states (36 atoms, 4×4×4 k-mesh, 448-point k-mesh for the density of states, spin-polarised): 11 min on 16 vCPUs (AMD EPYC)."]}}